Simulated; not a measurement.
{"formula": "NiIr7", "space_group": "Fm-3m", "property": "magnetic ground state among collinear orders", "method": {"name": "r²SCAN", "program": "dft", "known_error": "On metals of V to Ni other than oxides and halides in our tests, it told rightly whether a magnet has a net moment or is an antiferromagnet in 82 of 96, made strong magnets' net moments 14% too large on average, and gave moments to 13 of 22 that have no magnetic order. Its competing phases and elements may have used one too. Put on one zero, their energies agreed within 0.13 meV per atom in nine of ten, but about one magnetic run in fifty ended in another state."}, "notes": ["The moments are spins alone, and a site's is that within a sphere whose radius is about 0.4 of its atom's shortest bond.", "A label such as Ir1 counts that element's sites, in the structure's order.", "The values with spin–orbit coupling rest on a further run, with no atom moved and the spins started along c. All the others leave it out.", "Moments that are too large can reverse the polarisation's sign, as they do in iron.", "In our tests r²SCAN made most magnetic metals' net moments too large, a few by over half. A weak moment can be several times too large, and even a large one may not be real."], "caution": "Some of these results are doubtful; see the notes after them.", "structure": {"cell": {"a": 7.636}, "sites": [["Ni", "4a", 0, 0, 0], ["Ir", "4b", 0.5, 0.5, 0.5], ["Ir", "24d", 0, 0.25, 0.25]], "relaxed_in": "r²SCAN", "starting_structure": "a calculated one from the Alexandria database"}, "values": {"magnetic_order": "ferromagnetic", "kind_of_order_is_decided_in_this_method": true, "net_moment_μB_per_formula_unit": 2.58, "magnetisation_T": 0.27, "site_moments_μB": {"Ni": 1.15, "Ir1": 0.03, "Ir2": 0.24}, "spin_polarisation_at_fermi_level_percent": -12, "with_spin_orbit": {"sizes_of_spin_moments_μB": {"Ni": 1.05, "Ir": {"from": 0.02, "to": 0.2}}, "net_spin_moment_μB_per_formula_unit": 2.2}, "without_it_on_the_same_k_points": {"sizes_of_spin_moments_μB": {"Ni": 1.08, "Ir": {"from": 0.02, "to": 0.21}}, "net_spin_moment_μB_per_formula_unit": 2.24}, "list_of_orders": [{"order": "parallel spins", "energy_meV_per_magnetic_atom": 0}, {"order": "spins opposed in 1/4 of the Ni–Ni pairs at 5.40 Å", "energy_meV_per_magnetic_atom": 71}, {"order": "spins opposed in half of the Ni–Ni pairs at 5.40 Å", "energy_meV_per_magnetic_atom": 150}, {"order": "spins opposed in 2/3 of the Ni–Ni pairs at 5.40 Å", "energy_meV_per_magnetic_atom": 177}]}, "ground_state": {"method": "r²SCAN", "program": "dft", "energy_above_hull_meV_per_atom": 19}, "notes_on_the_results": {"notes": ["By their coarse meshes of k-points, the list's energies can be several meV off.", "The polarisation is averaged over about 0.1 eV, and is negative since it favours the minority spin.", "This is the lowest state found from six collinear starts. The list's distances and energies, per Ni, are from rougher runs with fewer k-points, on the structure relaxed from parallel spins. With the two compared states relaxed and with the full k-points, the best other state of short period lies 200 meV per Ni higher. An order that turns over less often, as with two layers up and two down, lies closer to parallel spins, at +71 meV per Ni in the rougher runs, but isn't counted as the best other state. The list leaves out the state without moments, which lies at +291."]}}